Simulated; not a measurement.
{"material": "amorphous Sb₁₆Ga₁₁Te₅₆.₂Se₁₆.₈", "family": "chalcogenide glasses", "design": {"Ge": 0, "As": 0, "Sb": 16, "Si": 0, "Ga": 11, "chalcogens": {"Te": 77, "Se": 23}}, "nominal_atomic_percent": {"Sb": 16, "Ga": 11, "Te": 56.21, "Se": 16.79}, "method": "One small cell of this glass, which a learned potential quenched from the melt. r²SCAN-D3 in the DFT code relaxed the atoms without spin, in a cell whose volume the potential had set, and HSE06 was run on the result. A gap lies between a cell's highest filled and lowest empty levels at Γ. The gap without tail states leaves about four orbitals per hundred atoms out of each band. The formation energy is from the elements' crystals, with no correction. The quench is many orders of magnitude faster than any real melt's, and the glass has no hydrogen or pores, so a deposited film may be denser or lighter. This composition may crystallise or unmix when it is really melted. In tests r²SCAN-D3 lowered the potential's resting cells by 20 to 75 meV/atom, so the potential's structures are approximate. No glass with Sb and without Ge was compared with measurements. In such selenides this potential has given Sb four Se at 2.72 Å, where measured Ge–Ga–Sb–Se glasses have three at 2.58 Å, so this network may be its artefact.", "check_against_measurements": "None of these values has been checked against measurements.", "atoms_in_the_cell": {"Ga": 9, "Sb": 13, "Se": 14, "Te": 46}, "shows_crystalline_order": false, "formation_energy_ev_per_atom": -0.115, "r2scan_gap_ev": 0.45, "r2scan_gap_without_tail_states_ev": 1.025, "hse06_gap_ev": 0.685, "hse06_gap_without_tail_states_ev": 1.345, "relaxation": {"converged": true, "steps": 37, "energy_change_ev": -2.431, "largest_force_left_ev_per_angstrom": 0.058}, "structure_from_the_learned_potential": {"cubic_cell_side_angstrom": 13.974, "positions_angstrom": {"Ga": [[6.403, 10.536, 0.712], [1.405, 7.087, 10.663], [3.297, 1.683, 2.607], [0.213, 3.935, 9.021], [9.258, 4.811, 0.709], [13.472, 1.555, 2.467], [0.369, 12.893, 4.916], [10.58, 1.597, 1.199], [1.255, 6.208, 6.796]], "Sb": [[9.818, 5.386, 8.375], [5.824, 12.153, 10.796], [2.635, 0.402, 10.65], [13.522, 9.841, 7.494], [10.38, 8.089, 1.579], [1.179, 8.364, 1.065], [11.804, 0.446, 12.343], [3.465, 12.227, 7.608], [11.369, 12.502, 3.133], [7.466, 7.749, 12.527], [2.035, 3.96, 12.053], [9.353, 13.634, 6.229], [3.802, 0.797, 6.172]], "Se": [[13.625, 5.448, 10.86], [3.446, 12.188, 11.844], [10.462, 13.257, 0.468], [1.476, 8.063, 8.404], [7.158, 13.586, 12.535], [12.712, 2.489, 0.332], [2.569, 3.342, 8.966], [13.302, 4.849, 7.031], [3.41, 6.069, 11.491], [2.493, 1.012, 0.436], [1.274, 13.057, 8.798], [8.533, 2.547, 0.451], [0.269, 13.24, 2.478], [12.209, 12.145, 5.746]], "Te": [[13.015, 1.608, 9.579], [8.691, 12.027, 3.994], [8.261, 8.417, 4.253], [8.137, 11.832, 8.105], [3.54, 6.352, 1.027], [1.233, 4.781, 0.734], [5.048, 8.637, 9.351], [11.148, 1.607, 3.782], [2.793, 10.551, 1.872], [7.073, 4.796, 8.747], [11.808, 7.446, 13.132], [5.04, 8.449, 6.59], [9.801, 8.653, 6.75], [12.733, 10.807, 11.388], [1.232, 7.273, 4.383], [1.246, 3.031, 3.783], [7.468, 1.87, 3.405], [12.503, 9.914, 1.978], [5.058, 9.256, 12.78], [7.073, 1.447, 6.129], [3.513, 4.876, 7.046], [5.195, 0.588, 9.355], [8.816, 10.018, 13.661], [5.204, 9.557, 2.845], [6.072, 13.114, 0.828], [9.815, 4.746, 5.595], [7.275, 3.638, 11.218], [4.229, 2.293, 13.026], [10.582, 12.56, 10.454], [5.277, 3.411, 2.762], [8.821, 1.31, 10.488], [1.958, 10.874, 5.57], [10.035, 5.554, 12.185], [11.394, 8.985, 9.331], [0.889, 1.271, 6.072], [10.529, 2.493, 8.544], [3.798, 6.233, 3.892], [7.216, 6.389, 1.179], [7.795, 8.728, 9.677], [6.133, 11.055, 6.224], [4.086, 13.451, 3.744], [0.134, 12.889, 12.788], [12.317, 8.209, 5.529], [7.399, 5.829, 4.893], [1.25, 9.18, 12.25], [11.129, 5.37, 2.461]]}}, "structure_relaxed_by_dft": {"cubic_cell_side_angstrom": 13.974, "positions_angstrom": {"Ga": [[6.052, 10.636, 1.074], [1.24, 7.075, 10.954], [3.115, 1.59, 2.838], [0.081, 4.06, 9.308], [9.278, 4.78, 13.787], [13.441, 1.548, 2.942], [0.346, 12.795, 5.271], [10.519, 1.657, 1.413], [1.376, 6.264, 6.959]], "Sb": [[10.435, 5.592, 7.566], [5.561, 12.018, 11.026], [2.517, 0.487, 10.825], [13.679, 9.917, 7.929], [10.22, 8.084, 1.655], [0.828, 8.433, 1.1], [11.366, 0.319, 12.4], [3.533, 12.169, 7.802], [11.342, 12.485, 3.336], [7.976, 8.466, 12.638], [1.893, 3.864, 12.389], [9.236, 13.31, 6.448], [3.944, 0.687, 6.397]], "Se": [[13.482, 5.478, 11.153], [3.226, 12.304, 12.072], [10.355, 13.343, 0.744], [1.614, 8.053, 8.678], [7.24, 13.071, 12.741], [12.739, 2.461, 0.835], [2.435, 3.403, 9.237], [13.398, 4.89, 7.182], [3.285, 5.977, 11.73], [2.307, 1.032, 0.651], [1.275, 13.105, 8.812], [8.576, 2.616, 0.434], [0.185, 13.214, 2.874], [12.135, 12.027, 6.046]], "Te": [[12.845, 1.753, 9.713], [8.419, 12.309, 3.995], [8.359, 8.371, 4.303], [7.581, 11.502, 8.087], [3.833, 6.28, 0.78], [1.409, 4.923, 1.017], [5.176, 8.43, 9.313], [11.005, 1.333, 4.082], [2.442, 10.617, 1.977], [7.495, 5.082, 7.44], [11.212, 7.644, 12.839], [4.895, 8.254, 6.585], [10.139, 8.526, 6.533], [12.692, 10.775, 11.262], [1.095, 7.162, 4.539], [1.287, 2.886, 4.277], [7.541, 2.162, 3.79], [12.475, 10.031, 1.487], [5.22, 9.415, 12.822], [7.33, 1.557, 6.505], [3.463, 4.733, 7.231], [5.089, 0.67, 9.625], [8.715, 10.366, 0.713], [4.714, 9.419, 3.009], [5.939, 13.236, 0.969], [10.779, 4.957, 4.833], [7.337, 4.044, 10.069], [4.103, 2.154, 13.205], [10.33, 12.414, 10.576], [5.25, 3.279, 2.511], [8.593, 1.436, 9.831], [1.979, 10.835, 5.846], [9.5, 5.56, 11.218], [11.454, 8.589, 9.339], [1.037, 1.054, 6.58], [10.645, 2.292, 8.159], [4.577, 5.823, 3.517], [7.494, 6.544, 0.679], [7.97, 8.649, 9.12], [5.947, 10.792, 5.885], [4.061, 13.403, 3.859], [13.84, 13.007, 12.691], [12.992, 8.88, 5.249], [8.158, 5.471, 4.175], [1.189, 9.286, 12.332], [11.745, 5.408, 0.524]]}}, "run_times": ["a learned potential's quench at 0.5 K/ps in LAMMPS, 4 melts to a run, 4 runs (399 to 400 atoms): 6,013 to 8,375 s each on 4 vCPUs (AMD EPYC).", "a learned potential's quench of 6 small cells in LAMMPS (80 atoms): 199 s on 4 vCPUs (AMD EPYC).", "r²SCAN-D3 relaxation, 6 runs (80 to 82 atoms): 185 to 886 s each on 16 vCPUs (AMD EPYC, Intel Xeon).", "r²SCAN-D3 single point, 6 runs (80 to 82 atoms): 13 to 18 s each on 16 vCPUs (AMD EPYC).", "HSE06 single point, 6 runs (80 to 82 atoms): 31 to 91 s each on 16 vCPUs (AMD EPYC, Intel Xeon)."]}